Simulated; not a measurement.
{"formula": "CsIn2PuCl6", "space_group": "P1", "property": "magnetic ground state among collinear orders", "method": {"name": "r²SCAN+rVV10", "program": "dft", "known_error": "On compounds of Ce, Yb and the actinides in our tests, it told rightly whether a magnet has a net moment or is an antiferromagnet in 29 of 41, and gave moments to 30 of 43 that have no magnetic order."}, "notes": ["The moments are spins alone, and a site's is that within a sphere whose radius is about 0.4 of its atom's shortest bond.", "The values with spin–orbit coupling rest on a further run, with no atom moved and the spins started along c. All the others leave it out. A small change in an actinide's spin doesn't show that the coupling matters little.", "A partly filled 5f shell has several states in r²SCAN, and a calculation can end in one that is up to 0.1 eV per atom above the lowest, with another gap and another ranking of the magnetic orders. An order of the 5f electrons can distort a crystal far more here than it really does: in our tests it strained a cubic one by 3.5%.", "The moments on plutonium are the spins alone, without the orbital moment, which opposes the spin and is usually as large or larger. The real moments on plutonium, and their order, may be quite different, or they may vanish. With five 5f electrons plutonium's real moment is about 1 μB at most, and with six it is zero, so a larger spin here doesn't mean a larger real moment.", "r²SCAN puts the filled 5f levels of plutonium too high and the empty ones too low, so the real gap may be much wider than r²SCAN's, as it was by 1.5 to 2 eV in our tests of three dioxides.", "With spin–orbit coupling a gap in r²SCAN+rVV10 is usually too narrow, so it needn't be nearer the real one than the gap without."], "caution": "Some of these results are doubtful; see the notes after them.", "structure": {"cell": {"a": 6.977, "b": 7.03, "c": 8.448, "alpha": 66.47, "beta": 68.85, "gamma": 60.32}, "sites": [["Cs", "1a", 0, 0, 0], ["In", "1a", 0.2852, 0.248, 0.2228], ["In", "1a", 0.8615, 0.6858, 0.7246], ["Pu", "1a", 0.5982, 0.3731, 0.5175], ["Cl", "1a", 0.0282, 0.1358, 0.5689], ["Cl", "1a", 0.2434, 0.5936, 0.3548], ["Cl", "1a", 0.4915, 0.5899, 0.7652], ["Cl", "1a", 0.5057, 0.0706, 0.8321], ["Cl", "1a", 0.6803, 0.0123, 0.4129], ["Cl", "1a", 0.8055, 0.5559, 0.1927]], "relaxed_in": "r²SCAN+rVV10", "starting_structure": "a calculated one from the Alexandria database"}, "values": {"magnetic_order": "ferromagnetic", "kind_of_order_is_decided_in_this_method": false, "net_moment_μB_per_formula_unit": 5.0, "magnetisation_T": 0.18, "site_moments_μB": {"Pu": 4.71}, "with_spin_orbit": {"sizes_of_spin_moments_μB": {"Pu": 4.55}, "net_spin_moment_μB_per_formula_unit": 4.86}, "without_it_on_the_same_k_points": {"sizes_of_spin_moments_μB": {"Pu": 4.71}, "net_spin_moment_μB_per_formula_unit": 5.0}, "list_of_orders": [{"order": "parallel spins", "energy_meV_per_magnetic_atom": 0}, {"order": "spins opposed in all of the Pu–Pu pairs at 6.98 Å, half at 7.03 Å and all at 8.45 Å", "energy_meV_per_magnetic_atom": 0.2}, {"order": "spins opposed in none of the Pu–Pu pairs at 6.98 Å, all at 7.03 Å and none at 8.45 Å", "energy_meV_per_magnetic_atom": 0.3}, {"order": "spins opposed in all of the Pu–Pu pairs at 6.98 Å, half at 7.03 Å and none at 8.45 Å", "energy_meV_per_magnetic_atom": 0.4}]}, "ground_state": {"method": "r²SCAN+rVV10", "program": "dft", "energy_above_hull_meV_per_atom": 76}, "notes_on_the_results": {"notes": ["By their coarse meshes of k-points, the list's energies can be several meV off.", "The lowest orders that were compared lie within 1 meV per magnetic atom of each other, so in this method the crystal would order only below about 10 K, if at all, unless other pairs of spins couple more strongly.", "The crystal's relaxation began in space group R3 with 10 atoms in the primitive cell, and didn't keep that symmetry.", "The magnetic order is undecided, since the lowest states are too close to rank with confidence. One of them has opposed spins and no net moment, and the values are for another.", "This is the lowest state found from 18 collinear starts. The list's distances and energies, per Pu, are from rougher runs with fewer k-points, on one structure close to the final one. With the two compared states relaxed and with the full k-points, the best other state lies 0.1 meV per Pu higher. That state (spins opposed in all of the pairs at 6.98 Å, half at 7.03 Å and all at 8.45 Å) ends in a cell of another shape, which differs from this one by a strain of up to 27%, so the difference isn't a coupling of the spins alone. The list leaves out further states, from +0.4 up.", "The states in the list of orders may have different fillings of the f orbitals, and much of their differences in energy may not be a coupling of the spins.", "Parallel spins gain 129 meV per Pu by a distortion that changes the crystal's symmetry, to which an opposed order led, and the comparison allows for that. Much of that gain may come from another filling of the f orbitals, and not from the atoms' moves."]}}